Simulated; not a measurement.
{"case": "Mo in place of Ti at the interface of C49-TiSi₂(010) on Si₀.₅Ge₀.₅(001)", "method": "The results below are calculated by density functional theory, and not measured. Each follows the name of its functional. The learned potential PET-MAD relaxed 48 starting structures. From its lowest, r²SCAN in our DFT code (PAW, 500 eV, Gaussian smearing of 0.1 eV) relaxed 6 to 0.02 eV/Å on a shifted 3×3 k-mesh, and gave the listed sites' values on 5×5. The slab has a dipole correction. Its two ends are held, at the distance that PET-MAD's relaxation or else the clean cell gave, unless r²SCAN's stress across it was over 0.3 GPa and so reset that. HSE06, also in our DFT code, ran on the whole cell at r²SCAN's structures. Its value is its difference from r²SCAN on 3×3, added to r²SCAN's. Taking that on 2×2 instead moves the energies and shifts that are given by up to 0.03 eV. For 3 of HSE06's sites our DFT code warned that a state with a gap or unpaired electrons might lie lower, which wasn't pursued. Band edges are the bulk crystal's in the same functional, placed in the cell by the potential at its atoms. For the lower density, only each region's lowest site, and any undistorted rival of a distorted one, were relaxed again by r²SCAN in a wider cell, with spin where they had it and values on 3×3. The meshes leave a change of under about 0.03 eV between the densities unresolved. A site has spin only where a moment is given. Nothing has spin–orbit coupling.", "check_against_measurements": "This method failed its check against measurements: r²SCAN missed 14 segregation and partition energies at silicides and germanides by 0.46 eV (root mean square), against 0.28 eV for guessing zero, though nearly all of those rest on one study each and about half weren't at equilibrium. Its shifts at the lowest site missed 22 measured changes in the effective barrier, mostly at unknown densities of dopant, by 0.26 eV, against 0.29 eV for guessing no change, and had the right sign for only 11 of the 15 that were 0.1 eV or more. No measurement tested the segregation energy from the semiconductor's interior, which site is lowest, the barriers themselves, or any value in HSE06 or at the lower density.", "numerical_checks": "In 24 cases at contacts, r²SCAN single points in VASP came within 0.08 eV of our DFT code's for one segregation energy each and any shift, and a finer k-mesh moved those by up to 0.04 eV. A longer search found no lower site for that energy but for a form of Se in Si that only a dense sheet can take. A slab thinner by a fifth moved four dopants' energies at one contact by up to 0.07 eV from the semiconductor's interior and 0.13 eV from the metal's.", "limits": "This is one ordered interface at 0 K, with one dopant atom in each cell. It has no steps, dislocations, vacancies, clusters or second phases, which can dominate a real sample, and nothing tests whether so much of the dopant would dissolve.", "interface": "Calculated figures here are r²SCAN's, unless another method is named. C49-TiSi₂ (space group Cmcm, with a = 3.53, b = 13.52 and c = 3.57 Å before straining) is laid with its (010) face on Si₀.₅Ge₀.₅(001), and its [1 0 1] direction along the semiconductor's [2 1 0]. The semiconductor has r²SCAN's own lattice, and the contact is strained to fit it, by −1.0% both along that direction and across it, with a shear strain of 0.5%. That leaves it under a mean compression of 2.8 GPa, which a relaxed film lacks. That stress raises a dopant's energy inside the contact by about 0.09 eV for each 5 Å³ that it adds, and does the opposite for one that shrinks the crystal. This orientation was picked because it fits a small cell, and needn't be the one in which a real film grows. The SiGe is an ordered stand-in for the random alloy, in which every atom has two Si and two Ge neighbours. The Si₀.₅Ge₀.₅ ends in a plane of 2 Si and 2 Ge, with 1 bond between those atoms. The next plane has 5 Si, and the one over it 5 Ti. The bonds from the semiconductor to the contact, up to 1.2 times the sum of the covalent radii, are 3 Ge–Si of 2.45 to 2.68 Å, 2 Si–Si of 2.37 to 2.39 Å, 2 Si–Ti of 2.64 to 2.83 Å and 2 Ge–Ti of 2.68 to 2.81 Å. The slab has 29 Å of the semiconductor under 17 Å of the contact. The contact's far face is held on the strained crystal's sites, and is bare. Hydrogen closes every bond of the semiconductor's far face. The learned potential PET-MAD searched over where each crystal ends and how the two lie, with single atoms of Ti and Si added or removed, and r²SCAN relaxed 10 of its lowest structures. The lowest of those was taken. Short anneals with that potential then found no lower arrangement of the same atoms, and in r²SCAN another is only 0.16 eV higher. The search may have missed a lower structure, and kept only abrupt ones, so any mixing or further reaction of the two crystals is left out. The structure wasn't compared with a measured one.", "definitions": "The segregation energy is that of the cell with Mo on the lowest site found at the interface, less that with it on the lowest found in one side's interior, both in place of Ti. It is negative where the dopant prefers the interface, which reaches from about 3.0 Å under the boundary to 4.6 Å over it. The boundary is the height at which Si₀.₅Ge₀.₅, below, meets C49-TiSi₂. The energies in sites count from that lowest site at the interface. Every cell is neutral and has one dopant, so in an interior too the dopants form a sheet. Its carriers can pass to the other side, 1 to 2 nm away, so that reference isn't a bulk crystal's at a set Fermi level. The shift is the doped cell's barrier for electrons less the clean cell's, from the electrostatic potential at the deep atoms of each side, so that it includes any band bending in the first 1 to 2 nm. The barrier for holes changes by as much the other way. A barrier lies between the Fermi level and a band edge of bulk Si₀.₅Ge₀.₅, and is negative where the Fermi level is in that band. It wasn't tried in place of Si or Ge or as an interstitial, where it may lie lower.", "dopant_density_in_1e14_per_cm2": 1.62, "segregation_energy_eV": {"from the interior of C49-TiSi₂": {"r2SCAN": -0.81, "HSE06": -0.83}}, "electron_barrier_shift_eV": {"r2SCAN": -0.04, "HSE06": -0.05}, "lowest_site_at_the_interface": {"relaxed_in": "r2SCAN", "place": "the second atomic layer of C49-TiSi₂", "sort": "in place of Ti", "height_over_the_boundary_A": 1.8, "neighbours": "9 Si at 2.48 to 2.73 Å and 3 Ti at 3.45 to 3.54 Å", "replaces_atom": 109}, "barriers_eV": {"r2SCAN": {"clean": {"for electrons": 0.39, "for holes": 0.2}, "doped": {"for electrons": 0.35, "for holes": 0.24}}, "HSE06": {"clean": {"for electrons": 0.53, "for holes": 0.4}, "doped": {"for electrons": 0.48, "for holes": 0.45}}}, "at_a_lower_density_in_r2SCAN": {"dopant_density_in_1e14_per_cm2": 0.81, "segregation_energy_eV": {"from the interior of C49-TiSi₂": -0.79}, "electron_barrier_shift_eV": -0.03, "neighbours_at_the_interface": "9 Si at 2.47 to 2.71 Å and 4 Ti at 3.44 to 3.58 Å"}, "sites": [{"relaxed_in": "r2SCAN", "place": "the second atomic layer of C49-TiSi₂", "sort": "in place of Ti", "height_over_the_boundary_A": 1.7, "neighbours": "9 Si at 2.55 to 3.25 Å, 1 Ge at 3.08 Å and 4 Ti at 3.50 to 3.56 Å", "replaces_atom": 97, "counts_as_the_interface": true, "energy_eV": {"r2SCAN": 0.48}, "electron_barrier_shift_eV": {"r2SCAN": 0.08}}, {"relaxed_in": "r2SCAN", "place": "the second atomic layer of C49-TiSi₂", "sort": "in place of Ti", "height_over_the_boundary_A": 1.8, "neighbours": "9 Si at 2.48 to 2.73 Å and 3 Ti at 3.45 to 3.54 Å", "replaces_atom": 109, "counts_as_the_interface": true, "energy_eV": {"r2SCAN": 0.0, "HSE06": 0.0}, "electron_barrier_shift_eV": {"r2SCAN": -0.04, "HSE06": -0.05}}, {"relaxed_in": "r2SCAN", "place": "the second atomic layer of C49-TiSi₂", "sort": "in place of Ti", "height_over_the_boundary_A": 1.8, "neighbours": "8 Si at 2.49 to 2.73 Å, 1 Ge at 2.76 Å and 4 Ti at 3.45 to 3.56 Å", "replaces_atom": 115, "counts_as_the_interface": true, "energy_eV": {"r2SCAN": 0.04, "HSE06": 0.04}, "electron_barrier_shift_eV": {"r2SCAN": -0.06, "HSE06": -0.07}}, {"relaxed_in": "r2SCAN", "place": "the second atomic layer of C49-TiSi₂", "sort": "in place of Ti", "height_over_the_boundary_A": 1.8, "neighbours": "8 Si at 2.52 to 2.65 Å and 4 Ti at 3.47 to 3.53 Å", "replaces_atom": 121, "counts_as_the_interface": true, "energy_eV": {"r2SCAN": 0.11}, "electron_barrier_shift_eV": {"r2SCAN": 0.01}}, {"relaxed_in": "r2SCAN", "place": "the interior of C49-TiSi₂", "sort": "in place of Ti", "height_over_the_boundary_A": 8.5, "neighbours": "10 Si at 2.57 to 2.91 Å and 6 Ti at 3.34 to 3.51 Å", "replaces_atom": 133, "counts_as_the_interface": false, "energy_eV": {"r2SCAN": 0.81, "HSE06": 0.83}}], "change_in_an_electrons_potential_energy": {"about": "In r²SCAN, with the dopant on that lowest site: the median over the other atoms in slices of 4 Å, against the deep atoms of Si₀.₅Ge₀.₅.", "height_over_the_boundary_A": [-29, -26, -22, -18, -13, -10, -6, -2, 2, 7, 10, 14, 17], "eV": [0.0, 0.0, 0.0, 0.0, 0.0, 0.0, 0.0, -0.01, -0.02, 0.03, 0.04, 0.04, 0.04]}, "structures": {"about": "Cartesian positions in Å, both relaxed in r²SCAN. The doped one has the lowest site at the interface, and began from PET-MAD's relaxed structure. Atoms count from 1.", "cell": [[5.5488, 5.5488, 0.0], [-5.5488, 5.5488, 0.0], [0.0, 0.0, 61.5649]], "boundary_z": 37.86, "held_atoms": [1, 2, 3, 5, 17, 18, 19, 21, 33, 34, 35, 36, 37, 38, 39, 40, 141, 143, 144, 149, 151, 152, 157, 159, 160, 165, 167, 168, 173, 175, 176], "clean": ["Si -1.582 3.877 7.877", "Ge 1.146 6.705 7.832", "Si -0.002 8.294 9.186", "Si -1.340 6.912 10.558", "Ge -2.709 5.556 9.133", "Ge -4.159 4.162 10.533", "Si -0.030 11.051 11.935", "Si -1.361 9.669 13.323", "Ge -2.748 8.291 11.929", "Ge 1.350 1.354 13.316", "Si -0.029 2.739 14.712", "Si 4.187 6.904 16.099", "Ge 2.804 5.519 14.704", "Ge 1.355 4.133 16.095", "Si -0.030 5.520 17.485", "Ge -2.745 2.747 17.486", "Si -1.583 9.426 7.876", "Ge 1.146 1.156 7.832", "Si -0.001 2.745 9.186", "Si -1.340 1.363 10.557", "Ge 2.839 5.557 9.132", "Ge 1.390 4.162 10.533", "Si -0.029 5.502 11.935", "Si -1.361 4.120 13.323", "Ge 2.800 8.291 11.928", "Ge 1.351 6.903 13.316", "Si -0.029 8.288 14.711", "Si -1.362 6.904 16.097", "Ge -2.745 5.518 14.704", "Ge 1.355 9.681 16.096", "Si -0.030 11.068 17.487", "Ge -2.745 8.295 17.484", "H -2.648 2.873 7.648", "H -1.130 4.266 6.517", "H 0.110 5.599 7.601", "H 1.552 7.171 6.435", "H -2.649 8.422 7.647", "H -1.129 9.815 6.517", "H -5.438 5.599 7.603", "H 1.552 1.621 6.434", "Si -1.361 4.136 18.875", "Ge 1.353 6.910 18.874", "Si -0.031 8.298 20.265", "Si -1.362 6.913 21.655", "Ge -2.745 5.525 20.263", "Ge 1.354 9.689 21.651", "Si 5.518 5.531 23.037", "Si -1.360 9.697 24.429", "Ge -2.746 8.302 23.046", "Ge 1.349 1.367 24.432", "Si -0.033 2.757 25.822", "Si -1.364 1.373 27.217", "Ge 2.805 5.535 25.821", "Ge 1.354 4.148 27.205", "Si -0.034 5.550 28.578", "Ge -2.742 2.758 28.618", "Si -1.362 9.683 18.875", "Ge 1.354 1.362 18.874", "Si -0.029 2.751 20.263", "Si -1.362 1.365 21.648", "Ge 2.802 5.523 20.263", "Ge 1.354 4.139 21.656", "Si -0.031 5.529 23.046", "Si -1.365 4.140 24.431", "Ge -2.745 2.753 23.038", "Ge 1.356 6.920 24.431", "Si -0.026 8.314 25.817", "Si -1.363 6.923 27.187", "Ge -2.753 5.525 25.819", "Ge 1.352 9.695 27.227", "Si 5.511 5.539 28.615", "Ge -2.743 8.301 28.581", "Si -1.349 4.174 29.978", "Ge 1.338 6.918 29.994", "Si -0.038 8.316 31.386", "Si -1.367 6.929 32.778", "Ge -2.742 5.541 31.379", "Ge 1.355 9.706 32.771", "Si -0.046 0.081 34.066", "Si 4.239 4.278 35.501", "Ge -2.695 8.297 34.242", "Ge 1.319 1.363 35.595", "Si 0.000 2.793 37.016", "Ge 2.780 5.544 36.977", "Si -1.378 9.682 29.986", "Ge 1.362 1.386 29.989", "Si -0.005 2.806 31.364", "Si -1.366 1.388 32.647", "Ge 2.767 5.500 31.374", "Ge 1.348 4.147 32.866", "Si -0.097 5.554 34.225", "Si -1.397 4.051 35.541", "Ge 2.817 8.243 34.088", "Ge 1.342 6.957 35.579", "Si 0.414 8.819 36.805", "Ge -3.251 5.007 36.818", "Ti 1.372 9.676 39.329", "Ti -0.823 8.578 43.480", "Si 1.387 9.680 44.101", "Si -0.865 8.562 38.808", "Si 0.834 8.005 41.447", "Si -0.272 10.240 41.442", "Ti -3.046 7.458 39.523", "Ti 0.282 0.792 43.486", "Si -3.049 7.454 44.080", "Si 0.173 0.846 38.847", "Si -3.610 5.803 41.442", "Si 0.833 2.465 41.477", "Ti -0.785 3.019 39.524", "Ti 2.491 7.469 43.488", "Si -0.835 3.016 44.086", "Si 2.590 7.430 38.870", "Si 4.160 6.902 41.475", "Si -2.504 3.566 41.447", "Ti 3.556 5.240 39.526", "Ti 1.388 4.129 43.513", "Si 3.609 5.245 44.085", "Si 1.386 4.123 38.400", "Si 3.037 3.569 41.476", "Si 1.943 5.793 41.482", "Ti 0.274 6.353 39.535", "Ti -1.952 5.231 43.478", "Si 0.273 6.354 44.080", "Si -1.919 5.229 38.910", "Si -0.261 4.691 41.480", "Si -1.388 6.906 41.473", "Ti -3.608 5.793 46.298", "Si -0.280 10.235 45.687", "Ti 3.052 3.575 46.294", "Si 0.834 2.462 45.677", "Ti -0.277 4.685 46.294", "Si -2.495 3.575 45.687", "Ti 4.161 6.905 46.295", "Si 1.940 5.799 45.677", "Ti 0.832 8.016 46.297", "Si -1.388 6.904 45.679", "Ti -0.278 10.235 50.282", "Si -3.607 5.796 50.946", "Si 1.387 9.679 48.298", "Si 0.278 0.801 48.299", "Ti -3.052 7.461 53.073", "Si 0.277 0.802 52.583", "Si -3.607 5.796 55.065", "Si 0.832 2.467 55.065", "Ti 0.832 2.466 50.280", "Si 3.051 3.576 50.946", "Si -3.052 7.460 48.296", "Si 1.387 4.131 48.296", "Ti 3.606 5.241 53.073", "Si 1.387 4.131 52.585", "Si 3.051 3.577 55.065", "Si 1.942 5.796 55.065", "Ti -2.498 3.576 50.282", "Si -0.278 4.686 50.946", "Si -0.832 3.021 48.296", "Si -1.941 5.240 48.298", "Ti 0.277 6.351 53.073", "Si -1.943 5.241 52.583", "Si -0.278 4.686 55.065", "Si -1.388 6.906 55.065", "Ti 1.942 5.795 50.280", "Si 4.161 6.905 50.946", "Si 3.606 5.241 48.296", "Si 2.496 7.460 48.298", "Ti -0.833 3.022 53.073", "Si 2.496 7.461 52.583", "Si 4.161 6.906 55.065", "Si -2.498 3.576 55.065", "Ti -1.388 6.905 50.281", "Si 0.832 8.015 50.946", "Si 0.277 6.350 48.295", "Si -0.834 8.570 48.298", "Ti 1.387 9.680 53.073", "Si -0.833 8.570 52.583", "Si 0.832 8.016 55.065", "Si -0.278 10.235 55.065"], "doped": ["Si -1.582 3.877 7.910", "Ge 1.146 6.705 7.865", "Si -0.002 8.294 9.219", "Si -1.337 6.907 10.591", "Ge -2.709 5.556 9.166", "Ge -4.156 4.158 10.565", "Si -0.026 11.045 11.967", "Si -1.355 9.660 13.356", "Ge -2.745 8.285 11.962", "Ge 1.357 1.344 13.349", "Si -0.023 2.728 14.744", "Si 4.196 6.889 16.132", "Ge 2.811 5.507 14.737", "Ge 1.365 4.118 16.127", "Si -0.020 5.503 17.518", "Ge -2.736 2.730 17.519", "Si -1.583 9.426 7.910", "Ge 1.146 1.156 7.865", "Si -0.001 2.745 9.219", "Si -1.337 1.359 10.590", "Ge 2.839 5.557 9.165", "Ge 1.393 4.158 10.565", "Si -0.026 5.496 11.968", "Si -1.355 4.111 13.356", "Ge 2.804 8.284 11.961", "Ge 1.357 6.893 13.349", "Si -0.023 8.277 14.744", "Si -1.353 6.889 16.130", "Ge -2.739 5.507 14.737", "Ge 1.365 9.666 16.128", "Si -0.020 11.051 17.520", "Ge -2.736 8.279 17.517", "H -2.648 2.873 7.681", "H -1.130 4.266 6.550", "H 0.110 5.599 7.634", "H 1.552 7.171 6.468", "H -2.649 8.422 7.680", "H -1.129 9.815 6.550", "H -5.438 5.599 7.636", "H 1.552 1.621 6.468", "Si -1.349 4.116 18.907", "Ge 1.365 6.890 18.907", "Si -0.018 8.276 20.298", "Si -1.348 6.888 21.688", "Ge -2.733 5.504 20.296", "Ge 1.369 9.664 21.684", "Si 5.533 5.504 23.069", "Si -1.342 9.667 24.461", "Ge -2.731 8.275 23.079", "Ge 1.367 1.337 24.465", "Si -0.016 2.725 25.857", "Si -1.344 1.337 27.251", "Ge 2.824 5.503 25.852", "Ge 1.376 4.114 27.237", "Si -0.012 5.513 28.609", "Ge -2.724 2.721 28.650", "Si -1.350 9.663 18.908", "Ge 1.367 1.342 18.906", "Si -0.017 2.729 20.296", "Si -1.347 1.340 21.680", "Ge 2.814 5.501 20.295", "Ge 1.369 4.114 21.688", "Si -0.016 5.502 23.078", "Si -1.347 4.109 24.464", "Ge -2.730 2.726 23.070", "Ge 1.375 6.890 24.463", "Si -0.008 8.282 25.848", "Si -1.342 6.888 27.217", "Ge -2.735 5.493 25.851", "Ge 1.372 9.659 27.258", "Si 5.532 5.500 28.648", "Ge -2.721 8.263 28.612", "Si -1.326 4.135 30.007", "Ge 1.359 6.878 30.029", "Si -0.015 8.275 31.427", "Si -1.347 6.883 32.819", "Ge -2.715 5.502 31.407", "Ge 1.389 9.667 32.802", "Si -0.016 0.037 34.097", "Si 4.270 4.228 35.518", "Ge -2.681 8.255 34.277", "Ge 1.342 1.316 35.647", "Si 0.047 2.801 37.080", "Ge 2.861 5.542 37.002", "Si -1.353 9.638 30.018", "Ge 1.386 1.347 30.020", "Si 0.015 2.764 31.393", "Si -1.340 1.337 32.675", "Ge 2.790 5.453 31.403", "Ge 1.369 4.102 32.893", "Si -0.071 5.502 34.260", "Si -1.376 3.990 35.562", "Ge 2.840 8.186 34.110", "Ge 1.372 6.904 35.612", "Si 0.434 8.766 36.835", "Ge -3.216 4.948 36.823", "Ti 1.359 9.699 39.363", "Ti -0.830 8.588 43.482", "Si 1.381 9.687 44.106", "Si -0.882 8.581 38.813", "Si 0.825 8.015 41.444", "Si -0.280 10.251 41.450", "Ti -3.077 7.467 39.538", "Ti 0.276 0.804 43.487", "Si -3.052 7.466 44.086", "Si 0.169 0.867 38.812", "Si -3.618 5.805 41.457", "Si 0.844 2.472 41.510", "Mo -0.805 2.999 39.623", "Ti 2.488 7.475 43.483", "Si -0.837 3.027 44.083", "Si 2.583 7.472 38.906", "Si 4.151 6.895 41.518", "Si -2.518 3.579 41.472", "Ti 3.545 5.261 39.532", "Ti 1.382 4.144 43.509", "Si 3.604 5.251 44.098", "Si 1.389 4.132 38.456", "Si 3.033 3.577 41.485", "Si 1.932 5.804 41.487", "Ti 0.266 6.371 39.533", "Ti -1.954 5.240 43.480", "Si 0.270 6.365 44.088", "Si -1.896 5.206 38.873", "Si -0.273 4.706 41.494", "Si -1.399 6.913 41.472", "Ti -3.611 5.801 46.298", "Si -0.284 10.240 45.695", "Ti 3.048 3.585 46.295", "Si 0.829 2.471 45.680", "Ti -0.281 4.692 46.295", "Si -2.497 3.583 45.687", "Ti 4.159 6.913 46.297", "Si 1.936 5.807 45.683", "Ti 0.830 8.022 46.297", "Si -1.391 6.913 45.682", "Ti -0.280 10.239 50.282", "Si -3.607 5.798 50.947", "Si 1.385 9.685 48.300", "Si 0.275 0.807 48.302", "Ti -3.052 7.461 53.073", "Si 0.277 0.802 52.584", "Si -3.607 5.796 55.065", "Si 0.832 2.467 55.065", "Ti 0.830 2.470 50.281", "Si 3.051 3.579 50.947", "Si -3.055 7.465 48.297", "Si 1.384 4.137 48.300", "Ti 3.606 5.241 53.073", "Si 1.386 4.132 52.585", "Si 3.051 3.577 55.065", "Si 1.942 5.796 55.065", "Ti -2.499 3.579 50.281", "Si -0.279 4.688 50.947", "Si -0.835 3.026 48.298", "Si -1.945 5.244 48.302", "Ti 0.277 6.351 53.073", "Si -1.943 5.242 52.585", "Si -0.278 4.686 55.065", "Si -1.388 6.906 55.065", "Ti 1.940 5.798 50.281", "Si 4.160 6.908 50.947", "Si 3.604 5.246 48.297", "Si 2.493 7.466 48.303", "Ti -0.833 3.022 53.073", "Si 2.496 7.461 52.584", "Si 4.161 6.906 55.065", "Si -2.498 3.576 55.065", "Ti -1.388 6.909 50.281", "Si 0.831 8.018 50.947", "Si 0.273 6.356 48.297", "Si -0.836 8.575 48.303", "Ti 1.387 9.680 53.073", "Si -0.833 8.572 52.584", "Si 0.832 8.016 55.065", "Si -0.278 10.235 55.065"]}, "run_times": ["r²SCAN relaxation in our DFT code, 9 runs (176 atoms): 302 to 461 s each on 16 vCPUs (AMD EPYC).", "search of the dopant's sites with the learned potential PET-MAD (176 atoms): 240 s on 16 vCPUs (AMD EPYC).", "r²SCAN single point in our DFT code, 14 runs (176 atoms): 74 to 549 s each on 16 vCPUs (AMD EPYC).", "HSE06 single point in our DFT code, 4 runs (176 atoms): 393 to 439 s each on 60 vCPUs (AMD EPYC, Intel Xeon).", "HSE06 single point in our DFT code, 4 runs (176 atoms): 143 to 201 s each on 32 vCPUs (AMD EPYC).", "r²SCAN relaxation in our DFT code, 4 runs (352 atoms): 294 to 658 s each on 32 vCPUs (AMD EPYC).", "r²SCAN single point in our DFT code, 3 runs (352 atoms): 255 to 678 s each on 32 vCPUs (AMD EPYC).", "r²SCAN band edges of a bulk crystal in our DFT code, 2 runs (4 atoms): 8 to 9 s each on 16 vCPUs (AMD EPYC).", "HSE06 band edges of a bulk crystal in our DFT code (4 atoms): 20 s on 16 vCPUs (AMD EPYC)."]}